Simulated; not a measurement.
{"material": "amorphous SiO₂/largely crystalline HfO₂ with an oxide layer of 75% Be and 25% Ta", "family": "dipole layers between amorphous silica and largely crystalline hafnia", "design": {"dopant": "Be", "codopant": "Ta", "share": 25}, "added_cations_1e14_per_cm2": {"Be": 5.44, "Ta": 1.81}, "method": "Learned potentials made this structure. NEP89 quenched the two films, and PET-MAD relaxed them, and then, with every mass set to 25 u, melted the middle of the stack at 5000 K, held it at 3200 K for 4.5 ps, cooled it to 1400 K in 9 ps and then to 100 K, and relaxed it. r²SCAN at 500 eV (PAW, Γ point, dipole correction) then relaxed it for up to 12 steps, towards 0.12 eV/Å. Atoms tagged 0 stayed where the potentials put them, and those tagged 2 moved as one body. The undoped stacks' and crystalline oxides' values were calculated beforehand in the DFT code, with the same PAW files. A threshold shift is the vacuum step of a blank, which is the same stack with a layer of HfO₂, less this stack's.", "check_against_measurements": "This method missed its check: for six elements, differences between mean shifts were 0.32 V off, where 0.25 was allowed and predicting no change gives 0.44. That supports a large change's direction, and not its size. The other quantities are unchecked. No measured shift was compared for Be.", "limits": "There is no silicon channel, gate metal or fixed charge, and the layer was put at the interface by hand. The potentials have no explicit long-range electrostatics. PET-MAD's energies favour large dipoles more than r²SCAN's do, so it probably exaggerates differences between layers. The slab's free faces can set its gap. The melt's height is fixed by an assumed volume for each oxide, which the added thickness mostly repeats.", "note": "This is one small glass. Its step scatters from glass to glass by 0.6 to 1.2 V, depending on the layer, so only the mean of many is a prediction. A state's shares are as the DFT code divides it among the atoms, and another division would give other shares.", "zero_of_the_shifts": "The blank only adds HfO₂ to HfO₂, which should shift nothing, yet its vacuum step lies 0.26 ± 0.05 V from that of the stack with no layer, for an unknown cause. So the zero of these shifts is unsure by about that much, and those from the blank were mostly more negative than the measured ones.", "threshold_shift_of_all_cells_V": {"mean": 0.172, "standard_error": 0.075, "cells": 128, "mean_from_the_stack_with_no_layer": 0.437}, "r2SCAN": {"vacuum_step_hafnia_less_silica_eV": -1.353, "slab_gap_eV": 4.168, "highest_filled_state_shares": {"Si": 0.0, "O": 0.93, "Hf": 0.04, "Ta": 0.01, "Be": 0.02}, "lowest_empty_state_shares": {"Si": 0.0, "O": 0.4, "Hf": 0.6, "Ta": 0.0, "Be": 0.0}, "threshold_shift_V": 0.105, "largest_force_left_eV_per_angstrom": 0.119, "dopants": {"Be": {"effective_coordination_number": 3.28, "oxygen_bond_angstrom": 1.574, "share_of_its_oxygens_on_Si": 0.44, "share_of_its_oxygens_on_Hf": 0.67}, "Ta": {"effective_coordination_number": 4.57, "oxygen_bond_angstrom": 1.917, "share_of_its_oxygens_on_Si": 0.22, "share_of_its_oxygens_on_Hf": 0.56}}, "Si_O_Si_bridges": 42, "oxygens_on_one_Si": 12, "O_O_bonds": 0}, "structure_from_the_learned_potentials": {"cell_angstrom": [10.5, 10.5, 28.0], "elements": "Si O O O O O O Si O Si O O Si O Si Si O O O O O O O Si O Si Si Si O Si O O Si O Si O O O Si Si O O O O O O Si Si O O O O O O Si Si O O O O O Si Si O O O O Si O Si O Si Hf O O Hf O O Hf Hf Hf O O Hf O O Hf O O O O O O Hf Hf O O Hf O O O O O O O O Hf O O Hf O O Hf Hf O O Hf O O O O O O Hf O Hf O O O Hf O O O Hf Hf Hf Hf O O O O O Hf Hf O O Ta O O Be Be O O O Be O O Be O Be O Ta Be", "tags": "1110101010101110100110010101011000111110100101100001110011010011010000012111122211122211212122121112111211122212212212112221211112122121212122221111111111111111111", "positions_angstrom": [[5.464, 4.414, 12.715], [1.95, 9.661, 12.111], [7.756, 8.995, 11.327], [4.388, 4.452, 6.046], [4.209, 8.01, 15.584], [7.135, 4.186, 5.979], [0.477, 3.078, 13.86], [8.097, 5.47, 6.355], [7.759, 1.955, 12.234], [2.338, 1.19, 5.791], [6.499, 1.57, 9.759], [5.652, 2.505, 7.424], [5.372, 7.299, 9.576], [6.83, 6.599, 9.84], [8.291, 5.111, 11.722], [0.326, 8.301, 8.416], [5.806, 0.323, 11.865], [5.387, 7.601, 8.024], [7.51, 8.94, 6.957], [7.279, 0.483, 19.134], [0.078, 0.925, 12.798], [2.685, 3.723, 7.759], [7.8, 0.941, 7.548], [2.367, 2.894, 10.734], [9.202, 10.196, 5.402], [6.393, 1.761, 11.388], [0.176, 9.542, 5.733], [3.234, 5.865, 11.149], [9.549, 5.746, 5.654], [1.344, 1.795, 13.322], [8.909, 6.578, 11.463], [5.148, 8.707, 5.762], [6.307, 1.23, 8.196], [0.181, 9.492, 7.348], [1.517, 8.469, 11.17], [5.453, 3.062, 11.781], [9.431, 8.153, 9.305], [4.083, 6.379, 9.872], [7.33, 5.24, 9.072], [5.132, 10.328, 6.018], [6.934, 5.184, 12.624], [1.743, 5.409, 5.818], [5.978, 4.854, 8.26], [2.412, 4.503, 10.863], [0.517, 6.892, 7.626], [3.44, 2.192, 9.681], [1.15, 5.014, 15.755], [0.481, 6.482, 6.052], [0.49, 7.967, 5.266], [2.345, 2.781, 5.333], [3.814, 0.568, 5.473], [5.308, 8.64, 10.461], [1.489, 8.576, 9.526], [9.414, 4.282, 12.53], [2.765, 4.144, 6.188], [6.256, 7.944, 6.694], [7.917, 4.372, 10.307], [2.163, 7.018, 11.538], [8.501, 5.274, 7.93], [5.307, 0.024, 15.281], [6.557, 0.323, 5.356], [7.849, 10.387, 6.286], [6.168, 9.263, 11.683], [10.372, 8.636, 11.64], [1.267, 0.123, 5.161], [1.12, 2.578, 9.666], [5.297, 0.058, 7.644], [2.272, 2.344, 8.504], [1.971, 1.234, 7.374], [5.749, 4.013, 6.87], [7.004, 6.656, 6.075], [9.016, 8.082, 10.88], [9.978, 2.173, 22.404], [4.671, 0.526, 18.997], [9.156, 2.105, 18.05], [8.992, 2.333, 13.728], [9.906, 4.076, 19.253], [3.58, 3.922, 22.83], [2.137, 7.42, 21.308], [4.728, 5.67, 22.396], [3.574, 4.242, 17.361], [5.684, 8.532, 13.048], [4.597, 3.825, 19.087], [9.976, 5.672, 22.412], [5.978, 5.671, 20.812], [6.02, 0.42, 22.778], [0.606, 2.289, 18.672], [9.814, 9.9, 17.396], [8.828, 7.423, 22.839], [2.058, 6.012, 16.776], [8.831, 0.429, 22.838], [6.656, 7.04, 15.534], [8.829, 3.921, 22.834], [4.727, 9.168, 22.402], [0.659, 9.033, 18.716], [0.727, 9.166, 20.827], [1.713, 9.018, 16.9], [6.788, 4.974, 15.435], [10.468, 4.766, 16.824], [0.771, 3.924, 22.777], [7.055, 9.276, 17.073], [5.591, 4.344, 16.877], [5.317, 4.195, 14.289], [3.255, 9.169, 21.014], [1.949, 3.939, 18.824], [9.81, 7.356, 18.51], [6.079, 5.475, 18.645], [8.507, 2.173, 21.015], [0.771, 0.422, 22.777], [7.393, 7.422, 21.305], [1.234, 1.642, 16.895], [3.58, 7.42, 22.829], [9.978, 9.172, 22.414], [8.234, 7.486, 17.129], [8.506, 9.174, 21.028], [3.252, 5.671, 21.013], [8.162, 0.657, 17.059], [0.734, 2.171, 20.821], [7.223, 3.743, 19.174], [6.448, 1.687, 16.882], [0.726, 5.675, 20.825], [3.258, 2.169, 21.02], [6.021, 3.927, 22.777], [5.648, 2.147, 18.739], [3.58, 0.418, 22.833], [5.868, 9.425, 18.792], [2.392, 2.25, 12.197], [4.14, 8.67, 18.282], [2.255, 3.785, 15.781], [7.394, 0.423, 21.31], [6.84, 7.434, 19.072], [8.505, 5.674, 21.024], [6.02, 7.417, 22.773], [0.495, 5.643, 18.606], [7.391, 3.924, 21.305], [0.609, 10.463, 15.8], [4.726, 2.17, 22.409], [1.836, 7.376, 19.104], [5.98, 2.177, 20.826], [8.127, 3.623, 14.908], [0.77, 7.423, 22.786], [5.981, 9.166, 20.82], [2.142, 3.92, 21.304], [2.143, 0.419, 21.306], [7.845, 9.269, 14.481], [9.283, 1.052, 15.379], [3.226, 7.686, 17.065], [4.32, 5.472, 12.277], [7.706, 5.568, 17.354], [2.43, 2.16, 15.952], [0.476, 9.849, 12.765], [0.799, 5.568, 14.311], [9.383, 7.496, 15.631], [4.273, 6.162, 17.888], [0.156, 4.557, 13.418], [1.36, 0.412, 19.219], [2.034, 1.14, 14.646], [8.66, 3.457, 18.65], [3.923, 2.197, 16.671], [9.261, 8.601, 14.615], [0.101, 9.337, 14.24], [6.061, 8.852, 14.87], [5.111, 1.314, 16.102]]}, "structure_after_r2SCAN": {"cell_angstrom": [10.5, 10.5, 28.0], "elements": "Si O O O O O O Si O Si O O Si O Si Si O O O O O O O Si O Si Si Si O Si O O Si O Si O O O Si Si O O O O O O Si Si O O O O O O Si Si O O O O O Si Si O O O O Si O Si O Si Hf O O Hf O O Hf Hf Hf O O Hf O O Hf O O O O O O Hf Hf O O Hf O O O O O O O O Hf O O Hf O O Hf Hf O O Hf O O O O O O Hf O Hf O O O Hf O O O Hf Hf Hf Hf O O O O O Hf Hf O O Ta O O Be Be O O O Be O O Be O Be O Ta Be", "tags": "1110101010101110100110010101011000111110100101100001110011010011010000012111122211122211212122121112111211122212212212112221211112122121212122221111111111111111111", "positions_angstrom": [[5.57, 4.312, 12.724], [2.06, 9.508, 12.075], [7.811, 8.909, 11.301], [4.388, 4.452, 6.046], [4.444, 7.716, 15.569], [7.135, 4.186, 5.979], [0.575, 2.839, 13.813], [8.097, 5.47, 6.355], [7.86, 1.794, 12.189], [2.338, 1.19, 5.791], [6.513, 1.51, 9.763], [5.652, 2.505, 7.424], [5.391, 7.24, 9.564], [6.855, 6.56, 9.839], [8.404, 4.978, 11.707], [0.326, 8.301, 8.416], [5.866, 0.209, 11.873], [5.387, 7.601, 8.024], [7.51, 8.94, 6.957], [7.543, 0.136, 19.103], [0.192, 0.698, 12.75], [2.685, 3.723, 7.759], [7.8, 0.941, 7.548], [2.448, 2.789, 10.739], [9.202, 10.196, 5.402], [6.461, 1.644, 11.395], [0.176, 9.542, 5.733], [3.333, 5.758, 11.149], [9.549, 5.746, 5.654], [1.466, 1.565, 13.276], [8.96, 6.47, 11.43], [5.148, 8.707, 5.762], [6.307, 1.23, 8.196], [0.181, 9.492, 7.348], [1.596, 8.339, 11.127], [5.541, 2.949, 11.812], [9.447, 8.133, 9.303], [4.129, 6.279, 9.843], [7.345, 5.203, 9.077], [5.132, 10.328, 6.018], [7.073, 5.018, 12.658], [1.743, 5.409, 5.818], [5.978, 4.854, 8.26], [2.523, 4.382, 10.934], [0.517, 6.892, 7.626], [3.484, 2.146, 9.626], [1.368, 4.729, 15.705], [0.481, 6.482, 6.052], [0.49, 7.967, 5.266], [2.345, 2.781, 5.333], [3.814, 0.568, 5.473], [5.315, 8.561, 10.475], [1.527, 8.512, 9.497], [9.55, 4.142, 12.468], [2.765, 4.144, 6.188], [6.256, 7.944, 6.694], [7.941, 4.3, 10.284], [2.234, 6.891, 11.503], [8.501, 5.274, 7.93], [5.546, -0.27, 15.256], [6.557, 0.323, 5.356], [7.849, 10.387, 6.286], [6.227, 9.15, 11.674], [10.454, 8.491, 11.625], [1.267, 0.123, 5.161], [1.161, 2.54, 9.701], [5.297, 0.058, 7.644], [2.272, 2.344, 8.504], [1.971, 1.234, 7.374], [5.749, 4.013, 6.87], [7.004, 6.656, 6.075], [9.069, 7.988, 10.879], [10.242, 1.832, 22.364], [4.936, 0.2, 18.938], [9.419, 1.776, 18.026], [9.13, 2.037, 13.687], [10.169, 3.754, 19.223], [3.844, 3.581, 22.791], [2.402, 7.079, 21.269], [4.993, 5.329, 22.357], [3.818, 3.908, 17.291], [5.818, 8.344, 13.018], [4.834, 3.498, 19.038], [10.24, 5.331, 22.373], [6.242, 5.33, 20.772], [6.284, 0.079, 22.738], [0.869, 1.962, 18.64], [10.056, 9.594, 17.385], [9.093, 7.082, 22.799], [2.298, 5.698, 16.74], [9.096, 0.088, 22.799], [6.898, 6.759, 15.486], [9.094, 3.58, 22.794], [4.991, 8.827, 22.363], [0.918, 8.704, 18.673], [0.992, 8.824, 20.787], [1.958, 8.706, 16.861], [6.974, 4.697, 15.398], [10.696, 4.471, 16.784], [1.035, 3.583, 22.737], [7.292, 8.955, 17.021], [5.856, 3.967, 16.857], [5.397, 4.089, 14.295], [3.52, 8.828, 20.975], [2.209, 3.602, 18.771], [10.07, 7.023, 18.468], [6.328, 5.142, 18.601], [8.772, 1.832, 20.975], [1.036, 0.081, 22.737], [7.658, 7.081, 21.266], [1.49, 1.333, 16.86], [3.844, 7.079, 22.79], [10.243, 8.831, 22.374], [8.486, 7.175, 17.1], [8.771, 8.833, 20.988], [3.516, 5.33, 20.974], [8.403, 0.343, 17.046], [0.999, 1.83, 20.782], [7.494, 3.41, 19.129], [6.683, 1.35, 16.855], [0.99, 5.334, 20.785], [3.523, 1.828, 20.98], [6.285, 3.586, 22.738], [5.907, 1.834, 18.715], [3.845, 0.077, 22.794], [6.117, 9.086, 18.756], [2.497, 2.065, 12.159], [4.387, 8.32, 18.286], [2.458, 3.488, 15.709], [7.658, 0.082, 21.271], [7.1, 7.103, 19.034], [8.77, 5.332, 20.984], [6.284, 7.076, 22.733], [0.753, 5.318, 18.572], [7.655, 3.583, 21.265], [0.834, 10.168, 15.787], [4.991, 1.83, 22.37], [2.1, 7.041, 19.058], [6.245, 1.836, 20.787], [8.271, 3.328, 14.847], [1.034, 7.082, 22.747], [6.245, 8.826, 20.78], [2.406, 3.579, 21.265], [2.408, 0.078, 21.266], [8.06, 8.966, 14.393], [9.484, 0.763, 15.35], [3.47, 7.361, 17.045], [4.472, 5.403, 12.241], [7.93, 5.263, 17.289], [2.638, 1.874, 15.877], [0.604, 9.641, 12.753], [0.994, 5.302, 14.273], [9.627, 7.241, 15.601], [4.546, 5.822, 17.802], [0.274, 4.33, 13.392], [1.627, 0.075, 19.178], [2.177, 0.892, 14.572], [8.934, 3.133, 18.614], [4.14, 1.899, 16.56], [9.479, 8.331, 14.573], [0.306, 9.091, 14.211], [6.285, 8.562, 14.834], [5.34, 1.014, 16.07]]}, "run_times": ["melt and quench of 2 cells with the learned potential PET-MAD, 64 runs (163 atoms): 3,108 to 7,064 s each on 4 vCPUs (AMD EPYC).", "r²SCAN relaxation, 128 runs (163 atoms): 104 to 1,560 s each on 16 vCPUs (AMD EPYC, Intel Xeon).", "HSE06 single point, 4 runs (163 atoms): 369 to 661 s each on 16 vCPUs (AMD EPYC, Intel Xeon)."]}